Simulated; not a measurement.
{"formula": "SrAu2GaAl", "space_group": "P4/nmm", "property": "Mössbauer parameters", "of": {"nucleus": "197Au"}, "method": {"name": "r²SCAN", "program": "dft", "known_error": "Those of linear gold(I) were 11 to 38% too small, and those of square-planar gold(III) up to 1.9 mm/s off, most of all where the measured one is near zero."}, "notes": ["Spin–orbit coupling is left out, which can move the gradients at and beside Au. In our tests it moved some heavy elements' by next to nothing, and Bi's in Bi₂Se₃ by over half.", "The line was fitted to shifts from −1.47 to +2.45 mm/s, so one outside that range may be further off."], "caution": "Some of these results are doubtful; see the notes after them.", "values": {"sites": {"Au1": {"isomer_shift_mm_per_s": null, "quadrupole_splitting_mm_per_s": 0.47, "Vzz_1e21_V_per_m2": 4.44, "asymmetry": 0, "Vzz_axis": "along c"}, "Au2": {"isomer_shift_mm_per_s": null, "quadrupole_splitting_mm_per_s": -0.18}}}, "structure": {"origin_choice": 2, "cell": {"a": 4.51, "c": 10.482}, "sites": [["Sr", "2c", 0.25, 0.25, 0.2541], ["Au", "2a", 0.75, 0.25, 0], ["Au", "2c", 0.25, 0.25, 0.6338], ["Ga", "2b", 0.75, 0.25, 0.5], ["Al", "2c", 0.25, 0.25, 0.8779]], "relaxed_in": "r²SCAN", "starting_structure": "a calculated one from the Open Quantum Materials Database"}, "ground_state": {"method": "r²SCAN", "program": "dft", "energy_above_hull_meV_per_atom": 14, "magnetic_order": "none"}, "notes_on_the_results": {"notes": ["The parameters are for atoms at rest. Velocities are for the γ ray of 77.3 keV. The splitting has the sign of eQVzz, for the ground level's tabulated quadrupole moment Q of +547 mb (Stone, IAEA, INDC(NDS)-0833, 2021). A site's number counts its element's sites in the structure's order.", "At Au1 the isomer shift comes out as +4.64 mm/s.", "At Au1, a coarser mesh of k-points changes the quadrupole splitting by 0.05 mm/s.", "At Au2 the isomer shift comes out as +5.03 mm/s.", "At Au2, a coarser mesh of k-points changes the quadrupole splitting by 0.05 mm/s.", "So its gradient, in 10²¹ V/m², isn't given as a value: Vzz = −1.69 along c (towards a neighbouring Al) and η = 0.", "By Löwdin's projections in the DFT code, Au1's d orbitals hold 9.61 electrons, and dxy + dx²−y² − (dxz + dyz)/2 − dz² is −0.01, with z along the axis of Vzz; Au2's d orbitals hold 9.56 electrons, and dxy + dx²−y² − (dxz + dyz)/2 − dz² is −0.01, with z along the axis of Vzz. These counts move charge from anions to cations, so they compare only between sites with like neighbours, and to about 0.03 electron. A positive imbalance makes Vzz more positive, but uneven p orbitals, which aren't counted, often outweigh it.", "The isomer shift is against a source in Pt, from the density at the nucleus by a straight line that is fitted to the measured shifts of 12 sites. It misses those by nearly a fifth of their range, so the shift isn't given as a value.", "The remaining notes are on the crystal's structure and ground state.", "Another structure of this formula, one from OQMD in space group P4/nmm too but with its atoms arranged differently, lies 11 meV per atom below the crystal."]}, "run_times": {"this_property": ["r²SCAN single point with electric field gradients (10 atoms, 1,960 k-points): 2.1 min on 4 vCPUs (Intel Xeon).", "r²SCAN single point with electric field gradients on a coarser k-mesh as a check (10 atoms, 864 k-points): 43 s on 4 vCPUs (Intel Xeon).", "r²SCAN single point (10 atoms, 432 k-points): 24 s on 4 vCPUs (AMD EPYC).", "Together these used 13 vCPU-minutes."]}}